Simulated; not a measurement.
{"formula": "NaCu2MnCl6", "space_group": "C2/c", "property": "relaxed structure and formation energy", "method": {"name": "r²SCAN+U (U = 1.7 eV on Mn)", "program": "dft", "known_error": "On oxides and halides with a U in our tests, it missed measured formation enthalpies by 0.03 eV per atom and volumes by 1% on average. Its competing phases and elements may have used any of our builds. Put on one zero, their energies agreed within 0.13 meV per atom in nine of ten, but about one magnetic run in fifty ended in another state."}, "notes": ["A learned potential took the relaxation's first steps, and DFT finished it. No distortion of lower symmetry was looked for, except any that an order of spins or orbitals brings, so the crystal may be unstable against one.", "The hull is built from a list of measured and predicted phases of these elements, in the same method. Most of those were relaxed by a learned potential and then loosely by DFT, which in a few left the potential's cell as it was.", "The energies of the metals with a U, and of O₂, F₂ and Cl₂, each have a shift that is fitted to measured formation enthalpies.", "The states at the Fermi level are averaged over about 0.1 eV.", "A label such as Cl1 counts that element's sites, in the structure's order.", "The formation energy is relative to bcc Na, fcc Cu, Mn's fitted energy and Cl₂'s fitted energy.", "Our list of phases has no other structure of this formula, so none was compared.", "r²SCAN binds monovalent Cu in halides too weakly against divalent Cu and the metal, by 0.3 to 0.5 eV for each Cu atom in our tests against measurement. So it makes the real CuCl, CuBr and CuI unstable, and halides with less Cu too stable.", "r²SCAN+U can choose the wrong magnetic order, or give one to a crystal that really has none."], "caution": "Some of these results are doubtful; see the notes after them.", "structure": {"cell": {"a": 11.882, "b": 11.583, "c": 6.549, "beta": 99.02}, "sites": [["Na", "4e", 0, 0.0873, 0.25], ["Cu", "8f", 0.1786, 0.4144, 0.296], ["Mn", "4e", 0, 0.7365, 0.25], ["Cl", "8f", 0.116, 0.2612, 0.0938], ["Cl", "8f", 0.1243, 0.1003, 0.6392], ["Cl", "8f", 0.1326, 0.4158, 0.6212]], "relaxed_in": "r²SCAN+U (U = 1.7 eV on Mn)", "before_relaxation": {"source": "a calculated one from the Alexandria database", "space_group": "C2/c", "cell": {"a": 11.909, "b": 11.645, "c": 6.551, "beta": 99.54}, "sites": [["Na", "4e", 0, 0.0866, 0.25], ["Cu", "8f", 0.1771, 0.4156, 0.2965], ["Mn", "4e", 0, 0.7345, 0.25], ["Cl", "8f", 0.1121, 0.2647, 0.0848], ["Cl", "8f", 0.1237, 0.1054, 0.6454], ["Cl", "8f", 0.1322, 0.4125, 0.6268]]}}, "values": {"formation_energy_eV_per_atom": -1.225, "energy_above_hull_meV_per_atom": 34, "band_gap_eV": 0.0, "states_at_fermi_level_per_eV_per_atom": 0.51, "unenhanced_sommerfeld_coefficient_mJ_per_K2_per_mol_of_atoms": 1.21, "density_g_per_cm3": 3.12, "volume_Å3_per_atom": 22.25, "magnetic_order": "ferrimagnetic", "kind_of_order_is_decided_in_this_method": true, "net_moment_μB_per_formula_unit": 4.0, "dimensions_of_bonding": 3, "is_polar": false, "nearest_neighbours_Å": {"Cu–Cl": 2.27, "Mn–Cl": 2.45, "Na–Cl": 2.73}, "neighbours": {"Na": "6 Cl (2 at 2.73, 2 at 2.74 and 2 at 2.79 Å) [NaCl₆ octahedron, angles 78 to 99°]", "Cu": "4 Cl at 2.27 to 2.32 Å [CuCl₄ tetrahedron, angles 102 to 117°]", "Mn": "6 Cl (2 at 2.45, 2 at 2.57 and 2 at 2.59 Å) [MnCl₆ octahedron, angles 85 to 94°]", "Cl1": "1 Cu at 2.27 Å, 1 Mn at 2.45 Å and 1 Na at 2.73 Å", "Cl2": "1 Cu at 2.32 Å, 1 Mn at 2.57 Å and 2 Na at 2.74 and 2.79 Å", "Cl3": "2 Cu at 2.28 and 2.30 Å (113° apart) and 1 Mn at 2.59 Å"}, "shortest_distances_of_other_pairs_Å": {"Cu–Cu": 3.83, "Na–Na": 3.85, "Na–Mn": 3.86}, "lowest_mixture_of_other_formulas": [{"formula": "Na2Mn3Cl8", "space_group": "R-3m", "share_of_atoms": 0.406, "formation_energy_eV_per_atom": -1.778, "structure_is_from": "the Materials Project"}, {"formula": "Cu3Cl4", "space_group": "I-42m", "share_of_atoms": 0.35, "formation_energy_eV_per_atom": -0.68, "structure_is_from": "OQMD"}, {"formula": "CuCl2", "space_group": "C2/m", "share_of_atoms": 0.15, "formation_energy_eV_per_atom": -0.739, "structure_is_from": "the Materials Project"}, {"formula": "Na6MnCl8", "space_group": "Fm-3m", "share_of_atoms": 0.094, "formation_energy_eV_per_atom": -2.003, "structure_is_from": "the Materials Project"}], "energy_above_that_mixture_meV_per_atom": 34}, "notes_on_the_results": {"notes": ["Through its 6 Cl, Na shares edges with 2 Na and 3 Mn, and corners with 6 Cu. Through its 4 Cl, Cu shares corners with 3 Na, 2 Cu (Cu–Cl–Cu 113°) and 4 Mn. Through its 6 Cl, Mn shares edges with 3 Na, and corners with 8 Cu.", "Occupations of the d shells' natural orbitals, out of 1 for each spin, with U = 1.7 eV on Mn: Mn, majority 1.00 × 3, 0.98, 0.96 and minority 0.11, 0.09, 0.03 × 2, 0.02.", "The electrons with a U may settle in several states, and this is the lowest that a search found in this cell.", "The crystal comes out as a metal with its U, which suits insulators: a U favours moments, and an order of charges or orbitals that would open a gap can be missed."]}, "run_times": {"relaxation_and_ground_state": ["The learned potential PET-OMat, first guess at the structure, which DFT may not use (20 atoms): 10 s on 4 vCPUs (AMD EPYC).", "r²SCAN+U single point, 4 runs (20 atoms, spin-polarised): from 16 s (12 k-points, light settings) to 43 s (24 k-points) on 4 vCPUs, summing to 1.9 min.", "r²SCAN+U single point, 11 runs (spin-polarised): from 21 s (20 atoms, 64 k-points, light settings) to 4.6 min (80 atoms, 64 k-points) on 16 vCPUs (Intel Xeon), summing to 15 min.", "r²SCAN+U search for the lowest filling of the orbitals, 2 runs (20 atoms, 9 k-points, spin-polarised, light settings): 18 to 23 s each on 4 vCPUs (AMD EPYC).", "r²SCAN+U relaxation, 3 runs (spin-polarised): from 71 s (20 atoms, 96 k-points, 6 steps) to 14 min (80 atoms, 64 k-points, 7 steps) on 16 vCPUs (Intel Xeon), summing to 22 min.", "r²SCAN+U single point, 3 runs (spin-polarised, light settings): from 87 s (40 atoms, 32 k-points) to 2.4 min (20 atoms, 64 k-points) on 16 vCPUs (Intel Xeon), summing to 5.7 min.", "r²SCAN+U single point with band energies, 3 runs (20 atoms, 256 k-points, spin-polarised): from 83 s (bands at 15 k-points) to 2.6 min (bands at 160 k-points) on 16 vCPUs, summing to 5.8 min.", "Together these used 13 vCPU-hours."]}}